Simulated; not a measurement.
{"formula": "In2Se", "space_group": "P6_3/mmc", "property": "band gap", "method": {"name": "HSE06, without phonons or spin–orbit coupling, but for the values that name the coupling", "program": "dft", "known_error": "In our tests HSE06 closed several narrow gaps, of up to 0.3 eV, and an optical one of 0.75 eV. A zero can also be false where the real crystal has a lower symmetry."}, "notes": ["The calculation keeps the crystal's symmetry, so it could miss a gap that needs orbitals or charges to order, or atoms to pair."], "caution": "The crystal's structure or ground state is in some doubt; see the notes after the results.", "structure": {"cell": {"a": 4.132, "c": 11.139}, "sites": [["In", "4f", "1/3", "2/3", 0.0925], ["Se", "2b", 0, 0, 0.25]], "relaxed_in": "r²SCAN+rVV10", "starting_structure": "a calculated one from the Alexandria database"}, "values": {"band_gap_eV": 0.0, "band_gap_with_spin_orbit_eV": 0.0}, "ground_state": {"method": "r²SCAN+rVV10", "program": "dft", "energy_above_hull_meV_per_atom": 74, "band_gap_eV": 0.0, "magnetic_order": "none"}, "notes_on_the_results": {"notes": ["When HSE06 is made self-consistent with spin–orbit coupling, there is still no gap.", "The remaining notes are on the crystal's structure and ground state.", "Another structure of this formula, one from Alexandria in space group P-3m1, lies 25 meV per atom below the crystal."]}, "run_times": {"this_property": ["HSE06 single point with band energies (6 atoms, 147 k-points, bands at 4 k-points): 21 s on 16 vCPUs (AMD EPYC).", "r²SCAN+SOC single point with band energies (6 atoms, 192 k-points, with a search for the band edges over many further k-points): 11 s on 16 vCPUs (AMD EPYC).", "HSE06+SOC single point with band energies (6 atoms, 147 k-points, bands at 3 k-points): 2.4 min on 16 vCPUs (AMD EPYC).", "r²SCAN single point, 2 runs (6 atoms): 7 s (72 k-points) and 11 s (720 k-points) on 4 vCPUs (AMD EPYC).", "r²SCAN single point with band energies (6 atoms, 400 k-points, bands at 128 k-points): 14 s on 4 vCPUs (AMD EPYC).", "Together these used 48 vCPU-minutes."]}}